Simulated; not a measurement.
{"formula": "Na5BiTe4", "space_group": "Immm", "property": "band gap", "method": {"name": "HSE06, without phonons or spin–orbit coupling, but for the values that name the coupling", "program": "dft", "known_error": "In our tests on 56 compounds of Tl, Pb or Bi, HSE06 without spin–orbit coupling missed the measured gap by 0.5 eV on average, and was usually too wide."}, "notes": ["The change that spin–orbit coupling makes to the gap is from HSE06 made self-consistent with it.", "In our tests on 16 gaps under 4 eV, HSE06 with the coupling was 0.2 eV narrower than measured on average, and it can be 1 eV narrower in an ionic crystal.", "Coordinates of k are in the reciprocal axes of the conventional cell."], "values": {"band_gap_eV": 1.46, "gap_type": "indirect", "valence_top_at": "zone-boundary point k = (0.5, 0, 0.5)", "conduction_bottom_at": "zone-boundary point k = (0, 0.5, 0.5)", "least_direct_gap_eV": 1.84, "least_direct_gap_at": "zone-boundary point k = (0, 0.5, 0.5)", "band_gap_with_spin_orbit_eV": 1.04, "least_direct_gap_with_spin_orbit_eV": 1.38}, "structure": {"cell": {"a": 4.723, "b": 8.498, "c": 16.801}, "sites": [["Na", "2a", 0, 0, 0], ["Na", "8l", 0, 0.2271, 0.3226], ["Bi", "2d", 0.5, 0, 0.5], ["Te", "4h", 0, 0.2536, 0.5], ["Te", "4j", 0.5, 0, 0.3056]], "relaxed_in": "r²SCAN+rVV10", "starting_structure": "a calculated one from the Alexandria database"}, "ground_state": {"method": "r²SCAN+rVV10", "program": "dft", "energy_above_hull_meV_per_atom": 82, "band_gap_eV": 1.24, "band_gap_with_spin_orbit_eV": 0.86, "magnetic_order": "none"}, "run_times": {"this_property": ["HSE06 single point with band energies, 2 runs (10 atoms): 10 s (15 k-points, bands at 2 k-points) and 27 s (48 k-points, bands at 3 k-points) on 16 vCPUs (Intel Xeon).", "HSE06+SOC single point with band energies (10 atoms, 15 k-points, bands at 2 k-points): 55 s on 16 vCPUs (Intel Xeon).", "Together these used 25 vCPU-minutes."]}}